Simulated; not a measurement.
{"formula": "Mg5Al7O16", "space_group": "P2/m", "property": "Bader charges", "method": {"name": "r²SCAN, with Bader's analysis of the density", "program": "our DFT code", "known_error": "In our tests on over 100 crystals, our DFT code's and VASP's mean charges of an element differed by 0.01 e in the median, and by about 0.3 e at most, in perchlorates, where our DFT code's match a calculation with all the electrons."}, "notes": ["Sites are numbered by element in the order of the structure's list, and are given only where an element's atoms differ by 0.05 e or more.", "A Bader charge is not an oxidation state: in a salt it's usually smaller, and in an alloy it also counts how the atoms share the space.", "Our own script averages the atoms' charges, and gives any maximum of the density on a bond between two like atoms of a non-metal or metalloid to those atoms.", "Electrons between the atoms, as in an electride, count as an atom's unless the density has a maximum there.", "The remaining notes are on the crystal's structure and ground state.", "Without a U, r²SCAN can turn an insulating oxide or halide with moments into a metal.", "r²SCAN can give a metal moments that are too large, or that the real one lacks, and can choose the wrong order."], "caution": "The crystal's structure or ground state is in some doubt; see the notes after the results.", "structure": {"cell": {"a": 5.748, "b": 5.74, "c": 8.161, "beta": 90.94}, "sites": [["Mg", "1a", 0, 0, 0], ["Mg", "2m", 0.2464, 0, 0.3772], ["Mg", "2n", 0.2482, 0.5, 0.1261], ["Al", "1d", 0.5, 0, 0], ["Al", "1f", 0, 0.5, 0.5], ["Al", "1h", 0.5, 0.5, 0.5], ["Al", "4o", 0.257, 0.2504, 0.7473], ["O", "2m", 0.0419, 0, 0.7507], ["O", "2m", 0.4818, 0, 0.7629], ["O", "2n", 0.0305, 0.5, 0.7357], ["O", "2n", 0.4777, 0.5, 0.7313], ["O", "4o", 0.2504, 0.2789, 0.5126], ["O", "4o", 0.2671, 0.2333, 0.9795]], "relaxed_in": "r²SCAN", "starting_structure": "a calculated one from the Materials Project"}, "values": {"mean_charges_e": {"Mg": 1.75, "Al": 2.59, "O": -1.68}, "charges_of_unlike_sites_e": {"O1": -1.63, "O2": -1.71, "O3": -1.71, "O4": -1.72, "O5": -1.71, "O6": -1.6}, "mean_basin_volumes_Å3": {"Mg": 4.9, "Al": 3.2, "O": 13.9}}, "ground_state": {"method": "r²SCAN", "program": "our DFT code", "energy_above_hull_meV_per_atom": 56, "magnetic_order": "ferromagnetic", "kind_of_order_is_decided_in_this_method": false}, "notes_on_the_results": {"notes": ["The remaining notes are on the crystal's structure and ground state.", "The ground state's Fermi level lies about 0.2 eV below a gap of about 5.8 eV, with 1 hole between them for every 28 atoms. A functional without exact exchange, or a high symmetry, can spread out a carrier that the real crystal traps."]}, "run_times": {"this_property": ["Our DFT code, r²SCAN single point with Bader charges (28 atoms, 350 k-points, spin-polarised): 80 s on 16 vCPUs (AMD EPYC)."]}}